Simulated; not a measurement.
{"formula": "Ti3GeC2", "space_group": "P6_3/mmc", "property": "relaxed structure and ground state", "method": {"name": "r²SCAN+D3", "program": "dft", "in_general": "The crystal is relaxed with density functional theory in a plane-wave PAW code, using r²SCAN+D3, with spin. That is r²SCAN, a meta-GGA functional, with the D3(BJ) correction for dispersion forces. DFT starts from a learned potential's guess (PET-MAD or PET-OMat) where that lies near the starting structure, and from the starting structure too where the guess goes far. A few collinear magnetic orders are tried wherever a moment survives, and the relaxation keeps the starting symmetry unless such an order lowers it. All this is at 0 K, for perfectly ordered crystals, without zero-point energy, spin–orbit coupling or a Hubbard U. D3 adds an attraction between pairs of atoms, whose strength goes by their elements and their numbers of neighbours. It is used with Becke–Johnson damping and without its three-body term. D4 has one, but its pair terms differ too, since they depend on charges and have other fitted numbers. In the binding between layers, chains or molecules, that difference outweighed the triples in about half of 38 crystals that we compared. For some elements the pairs' strength can change abruptly with the number of neighbours, which put steps of up to 75 meV per atom in the energies of their measured crystals as we scaled the cells. Such steps turned up with Cr, Mn, Fe, Co, Ni, Ge, Mo, Tc, Ru, Pd, In, Sn, W, Re, Tl and Pb, though seldom with some of them."}, "notes": ["The dispersion term of r²SCAN+D3 can change abruptly with an atom's number of neighbours. As we scaled measured crystals' cells, this put steps of up to 5 meV per atom in the energies of some with Ge. We didn't check this crystal or its elements' references for such a step. One could make its cell and energy wrong."], "structure": {"cell": {"a": 3.075, "c": 17.709}, "sites": [["Ti", "2a", 0, 0, 0], ["Ti", "4f", "1/3", "2/3", 0.1332], ["Ge", "2b", 0, 0, 0.25], ["C", "4f", "1/3", "2/3", 0.5721]], "relaxed_in": "r²SCAN+D3", "starting_structure": "a calculated one from the Materials Project", "before_relaxation": {"space_group": "P6_3/mmc", "cell": {"a": 3.092, "c": 17.814}, "sites": [["Ti", "2a", 0, 0, 0], ["Ti", "4f", "1/3", "2/3", 0.133], ["Ge", "2b", 0, 0, 0.25], ["C", "4f", "1/3", "2/3", 0.572]]}}, "values": {"volume_Å3_per_atom": 12.08, "density_g_per_cm3": 5.5, "formation_energy_eV_per_atom": -0.978, "band_gap_eV": 0.0, "magnetic_order": "none"}, "notes_on_the_results": {"notes": ["Relaxed Ti₃GeC₂: space group P6_3/mmc, 12 atoms in the primitive cell, 12.08 Å³ per atom, 5.50 g/cm³", "Neighbours: Ti1 has 6 C at 2.19 Å and 12 Ti (6 at 2.95 and 6 at 3.07 Å) [TiC₆ octahedron]. Ti2 has 3 C at 2.08 Å, 3 Ge at 2.73 Å and 9 Ti (3 at 2.95 and 6 at 3.07 Å). Ge has 6 Ti at 2.73 Å and 6 Ge at 3.07 Å [anticuboctahedron]. C has 6 Ti (3 at 2.08 and 3 at 2.19 Å) [CTi₆ octahedron, angles 88 to 95°].", "Formation energy: −0.978 eV per atom, from ω-Ti (space group P6/mmm; r²SCAN+D3 puts this form 22 meV per atom lower than hcp Ti), Ge (space group Fd-3m) and graphite (space group P6_3/mmc).", "Magnetism: no moments. No lower state came from starting with parallel spins.", "Band gap (r²SCAN+D3): none, so it is a metal. The density of states at the Fermi level, averaged over about 0.1 eV, is 0.32 per eV per atom."]}, "run_times": {"this_calculation": ["r²SCAN+D3 single point, 5 runs (12 atoms): from 6 s (288 k-points, light settings) to 12 s (288 k-points, spin-polarised, light settings) on 4 vCPUs, summing to 45 s.", "r²SCAN+D3 relaxation (12 atoms, 432 k-points, 6 steps): 15 s on 16 vCPUs (Intel Xeon).", "r²SCAN+D3 single point with band energies (12 atoms, 507 k-points, bands at 153 k-points): 6 s on 16 vCPUs (AMD EPYC).", "s-dftd3, D3 dispersion energies at several volumes (12 atoms): 1 s on 4 vCPUs (AMD EPYC).", "Together these used 8.7 vCPU-minutes."]}}